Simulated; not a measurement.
{"series": "adsorption of a growth species, as the crystal changes (reaction: InCl(g) → InCl*; face: (110); cover: none)", "what_changes": "the crystal", "about": "These values are gathered from the members' own records, and the series may have further members that aren't given here. A pair of members is compared in the methods that have both. The methods disagree on it if two put it in opposite orders, each by more than any stated margin, and it's otherwise too close to tell if one is within that margin. Signs are counted likewise. A percentage is null where the mean size is within the margin. Agreement between methods doesn't show that they're right.", "quantities": [{"quantity": "the adsorption energy, in eV", "methods_and_checks": ["Plane-wave PAW DFT on slabs in VASP 6.6.1, with no zero-point terms. A learned potential proposed the structures, r²SCAN+rVV10 converged them, and any other method is a single point on those. This sort of step hasn't been checked against measurements. Where 17 of our saddles' energies from the gas were set against experiments, mostly for small molecules on silicon and metals, r²SCAN+rVV10 was off by 0.38 eV on average (70% of their mean size), and too low in 16. On the same structures the error was 0.30 eV (55%) in rev-vdW-DF2, 0.28 eV (51%) in RPBE. These checks, and any counts of repeated searches, are from calculations in our DFT code, another code. On our DFT code's structures for 81 cases, VASP's barriers and energies differed from that code's by a mean 0.016 eV in r²SCAN+rVV10 (1.4% of their mean size), by 0.009 eV or less in HSE06-D3(BJ) and RPBE (under 1%), and by 0.031 eV in rev-vdW-DF2 (3%). In the 38 quickest of 64 cases that were repeated whole, r²SCAN+rVV10's values differed by a median 0.013 eV (1%). But three of those searches ended with another path or site, and had values up to fourfold, or 1.5 eV, apart. RPBE has no dispersion term, so can put a state that dispersion binds, as it does a large adsorbed molecule, far too high. The methods' agreement is therefore also counted without it."], "members": [{"member": "AlAs", "r²SCAN+rVV10": -2.0, "HSE06-D3(BJ)": -2.12, "rev-vdW-DF2": -1.74, "RPBE": -0.94}, {"member": "GaP", "r²SCAN+rVV10": -1.68, "HSE06-D3(BJ)": -1.78, "rev-vdW-DF2": -1.43, "RPBE": -0.55}, {"member": "InP", "r²SCAN+rVV10": -1.68, "HSE06-D3(BJ)": -1.76, "rev-vdW-DF2": -1.42, "RPBE": -0.62}], "agreement": {"margin": 0.03, "all methods but RPBE": {"on_each_member's_sign": {"agree": 3, "disagree": 0}, "on_each_pair's_order": {"agree": 2, "disagree": 0, "too_close_to_tell": 1}}, "all methods": {"on_each_member's_sign": {"agree": 3, "disagree": 0}, "on_each_pair's_order": {"agree": 2, "disagree": 0, "too_close_to_tell": 1}}, "HSE06-D3(BJ) against r²SCAN+rVV10": {"on_each_member's_sign": {"agree": 3, "disagree": 0}, "on_each_pair's_order": {"agree": 2, "disagree": 0, "too_close_to_tell": 1}, "mean_difference": -0.1, "mean_absolute_difference_as_percent_of_the_mean_size": 5.6, "mean_absolute_difference_in_changes_between_members_as_percent_of_their_mean_size": 12.5}, "rev-vdW-DF2 against r²SCAN+rVV10": {"on_each_member's_sign": {"agree": 3, "disagree": 0}, "on_each_pair's_order": {"agree": 2, "disagree": 0, "too_close_to_tell": 1}, "mean_difference": 0.257, "mean_absolute_difference_as_percent_of_the_mean_size": 14.4, "mean_absolute_difference_in_changes_between_members_as_percent_of_their_mean_size": 3.1}, "RPBE against r²SCAN+rVV10": {"on_each_member's_sign": {"agree": 3, "disagree": 0}, "on_each_pair's_order": {"agree": 2, "disagree": 0, "too_close_to_tell": 1}, "mean_difference": 1.08, "mean_absolute_difference_as_percent_of_the_mean_size": 60.6, "mean_absolute_difference_in_changes_between_members_as_percent_of_their_mean_size": 21.9}}}]}